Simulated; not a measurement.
{"formula": "K3SbS4", "space_group": "I-43m", "property": "effective masses", "method": {"name": "r²SCAN+rVV10 without spin–orbit coupling or phonons, as the bare bands' conductivity masses, averaged over each edge's carriers at 300 K", "program": "The DFT code and BoltzTraP2 26.3.1", "known_error": "In our tests against HSE06 with spin–orbit coupling, r²SCAN's mean masses were 8% off for the electrons of 12 semiconductors and 13% off for the holes of nine, which were mostly too light."}, "notes": ["The distance to the next band is the least at one k-point, among the states within 0.1 eV of the edge.", "The remaining notes are on the crystal's structure and ground state.", "A real form can lie above another if it is made at high pressure or temperature. DFT can also misrank two forms, as r²SCAN puts rutile above anatase, and hcp Co above bcc.", "The gap in r²SCAN+rVV10 is typically 20 to 30% too narrow, by our tests."], "structure": {"cell": {"a": 7.654}, "sites": [["K", "6b", 0, 0.5, 0.5], ["Sb", "2a", 0, 0, 0], ["S", "8c", 0.1779, 0.1779, 0.1779]], "relaxed_in": "r²SCAN+rVV10", "starting_structure": "a calculated one from the Materials Project"}, "values": {"electron_mass_mₑ": 0.83, "electron_density_of_states_mass_mₑ": 0.84, "effective_density_of_conduction_states_at_300_K_per_cm3": 1.9e+19, "conduction_bottom_at": "Γ", "distance_to_the_next_conduction_band_eV": 1.84, "hole_mass_mₑ": 2.0, "hole_density_of_states_mass_mₑ": 3.9, "effective_density_of_valence_states_at_300_K_per_cm3": 1.9e+20, "valence_top_at": "H", "distance_to_the_next_valence_band_eV": 0.0}, "ground_state": {"method": "r²SCAN+rVV10", "program": "dft", "energy_above_hull_meV_per_atom": 6, "magnetic_order": "none"}, "notes_on_the_results": {"notes": ["Three bands meet at the valence top.", "The remaining notes are on the crystal's structure and ground state.", "The crystal lies 6 meV per atom above another structure of this formula, a measured one (COD 8103946) in space group Cmc2_1."]}, "run_times": {"this_property": ["r²SCAN+rVV10 single point with band energies, 2 runs (8 atoms, 4×4×4 k-mesh): 8 s (bands at 20 k-points) and 11 s (bands at 36 k-points) on 4 vCPUs (AMD EPYC).", "r²SCAN+rVV10 single point with band energies, 3 runs (8 atoms, 4×4×4 k-mesh): from 8 s (bands at 100 k-points) to 16 s (bands at 320 k-points) on 16 vCPUs (AMD EPYC), summing to 36 s.", "BoltzTraP2, band interpolation and Boltzmann transport (8 atoms, 4 bands, 124 irreducible k-points): 4 s on 4 vCPUs (AMD EPYC).", "Together these used 11 vCPU-minutes."]}}